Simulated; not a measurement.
{"material": "amorphous Mg₀.₇Y₀.₃O₁.₁₅ on 4H-SiC", "family": "amorphous insulators on GaN and silicon carbide", "design": {"channel": "4H-SiC", "host": "Mg", "guest": "Y", "share": 0.3, "nitrogen": 0}, "what": "one periodic stack of amorphous Mg₀.₇Y₀.₃O₁.₁₅ and 4H-SiC(0001), with two interfaces", "formula": "Mg37Y16C120H24O73Si120", "method": "Quenched from the melt with the learned potential PET-MAD, and partly relaxed in r²SCAN with the channel's inner planes held. The barriers use this stack's line-up, HSE06 edges for the channel, and dielectric-dependent PBE0 edges for the vibrating glass. The channel is two mirrored halves, whose backs are capped with hydrogen and face each other across a gap.", "check_against_measurements": {"summary": "Barriers for holes were compared with 18 photoemission values from three groups, mostly of simple oxides on GaN. A change of insulator within one group's values was 0.63 eV off, against 1.03 eV for predicting no change, but among the metal oxides alone it was hardly better than predicting no change. Barriers for electrons failed the same check (1.6 eV off, no better than no change), and oxynitrides, the interface's own dipole and the other properties are unchecked.", "properties": {"barrier for holes": {"bar": "missed, with an error in a change of 0.63 eV, where 0.5 was allowed and predicting no change gives 1.03", "least_change_taken_as_resolved": "0.65 eV"}}, "failed": {"barrier for electrons": "an error in a change of 1.63 eV, against a bar of 0.50 and 1.60 for predicting no change"}}, "known_limit": "Against 12 measured cases on GaN and SiC, ten of this method's conduction edges were within about 0.8 eV, as often high as low. MgO's was about 3 eV too low, and that of an oxide of Al and Ti 1.5 eV too high. So a change in the barrier for electrons between insulators was no better than predicting none.", "caveats": ["By our own rule, a cell is partly crystallised if its cations' strongest Bragg peak is over half a perfect crystal's. Glassy ones have 0.15 to 0.4 of it, and some lie between.", "The hybrid's gaps of these glasses can miss those of real films by about 2 eV either way. Silica's is 9.9 eV against a measured 8.9 (Afanas'ev and Stesmans, 2000), and MgO's barriers on GaN are 2.3 eV for holes and 0.1 for electrons, against a measured 1.2 and 2.8 (Supardan and colleagues, 2019)."], "why_null": "On GaN, this method put the conduction edge about 3 eV too low for MgO, and 1.5 eV too high for an oxide of Al and Ti, so it gives no barrier for electrons for insulators like those.", "quench_ps": 13.8, "partly_crystallised": false, "strongest_bragg_peak_of_the_cations": 0.264, "barriers_ev": {"electrons": null, "holes": 3.062}, "r2scan_gap_at_one_k_point_ev": 1.541, "largest_force_left_ev_angstrom": 0.073, "structure_from_learned_potential": {"lattice_angstrom": [[9.228, 5.328, 0.0], [-9.228, 5.328, 0.0], [0.0, 0.0, 46.61]], "sites_fractional": [["Si", 0.0014, 0.5063, 0.5875], ["Si", 0.1747, 0.8408, 0.5876], ["Si", 0.9985, 0.9996, 0.5893], ["Si", 0.1678, 0.3337, 0.5876], ["Si", 0.3373, 0.6698, 0.5881], ["Si", 0.3336, 0.1701, 0.5878], ["Si", 0.4995, 0.5007, 0.5884], ["Si", 0.667, 0.8365, 0.5889], ["Si", 0.504, 0.0031, 0.5879], ["Si", 0.6668, 0.3365, 0.5881], ["Si", 0.833, 0.6703, 0.5884], ["Si", 0.8366, 0.1718, 0.5874], ["C", 0.1701, 0.6702, 0.5747], ["C", 0.339, 0.0062, 0.5743], ["C", 0.165, 0.1661, 0.5747], ["C", 0.3341, 0.5009, 0.5746], ["C", 0.5021, 0.836, 0.5746], ["C", 0.5011, 0.3363, 0.5745], ["C", 0.6662, 0.6693, 0.5753], ["C", 0.8332, 0.002, 0.575], ["C", 0.6691, 0.1709, 0.5745], ["C", 0.8332, 0.5035, 0.5748], ["C", 0.0017, 0.835, 0.5752], ["C", 0.0029, 0.3385, 0.5746], ["Si", 0.1673, 0.6671, 0.534], ["Si", 0.3344, 0.0012, 0.5339], ["Si", 0.166, 0.1662, 0.5341], ["Si", 0.3335, 0.5, 0.534], ["Si", 0.5004, 0.8338, 0.534], ["Si", 0.5002, 0.3338, 0.534], ["Si", 0.6665, 0.6672, 0.5342], ["Si", 0.8331, 1.0, 0.5342], ["Si", 0.6668, 0.1674, 0.534], ["Si", 0.8331, 0.5007, 0.534], ["Si", 0.0001, 0.8336, 0.5343], ["Si", 0.0006, 0.3342, 0.5339], ["C", 0.1667, 0.5, 0.5205], ["C", 0.3333, 0.8333, 0.5205], ["C", 0.1667, 1.0, 0.5205], ["C", 0.3333, 0.3333, 0.5205], ["C", 0.5, 0.6667, 0.5205], ["C", 0.5, 0.1667, 0.5205], ["C", 0.6667, 0.5, 0.5205], ["C", 0.8333, 0.8333, 0.5205], ["C", 0.6667, 1.0, 0.5205], ["C", 0.8333, 0.3333, 0.5205], ["C", 0.0, 0.6667, 0.5205], ["C", 0.0, 0.1667, 0.5205], ["Si", 0.1667, 0.5, 0.4799], ["Si", 0.3333, 0.8333, 0.4799], ["Si", 0.1667, 1.0, 0.4799], ["Si", 0.3333, 0.3333, 0.4799], ["Si", 0.5, 0.6667, 0.4799], ["Si", 0.5, 0.1667, 0.4799], ["Si", 0.6667, 0.5, 0.4799], ["Si", 0.8333, 0.8333, 0.4799], ["Si", 0.6667, 1.0, 0.4799], ["Si", 0.8333, 0.3333, 0.4799], ["Si", 0.0, 0.6667, 0.4799], ["Si", 0.0, 0.1667, 0.4799], ["C", 0.1667, 0.6667, 0.4664], ["C", 0.3333, 0.0, 0.4664], ["C", 0.1667, 0.1667, 0.4664], ["C", 0.3333, 0.5, 0.4664], ["C", 0.5, 0.8333, 0.4664], ["C", 0.5, 0.3333, 0.4664], ["C", 0.6667, 0.6667, 0.4664], ["C", 0.8333, 0.0, 0.4664], ["C", 0.6667, 0.1667, 0.4664], ["C", 0.8333, 0.5, 0.4664], ["C", 0.0, 0.8333, 0.4664], ["C", 0.0, 0.3333, 0.4664], ["Si", 0.1667, 0.6667, 0.4259], ["Si", 0.3333, 0.0, 0.4259], ["Si", 0.1667, 0.1667, 0.4259], ["Si", 0.3333, 0.5, 0.4259], ["Si", 0.5, 0.8333, 0.4259], ["Si", 0.5, 0.3333, 0.4259], ["Si", 0.6667, 0.6667, 0.4259], ["Si", 0.8333, 0.0, 0.4259], ["Si", 0.6667, 0.1667, 0.4259], ["Si", 0.8333, 0.5, 0.4259], ["Si", 0.0, 0.8333, 0.4259], ["Si", 0.0, 0.3333, 0.4259], ["C", 1.0, 0.5, 0.4125], ["C", 0.1667, 0.8333, 0.4125], ["C", 0.0, 0.0, 0.4125], ["C", 0.1667, 0.3333, 0.4125], ["C", 0.3333, 0.6667, 0.4125], ["C", 0.3333, 0.1667, 0.4125], ["C", 0.5, 0.5, 0.4125], ["C", 0.6667, 0.8333, 0.4125], ["C", 0.5, 1.0, 0.4125], ["C", 0.6667, 0.3333, 0.4125], ["C", 0.8333, 0.6667, 0.4125], ["C", 0.8333, 0.1667, 0.4125], ["Si", 1.0, 0.5, 0.3719], ["Si", 0.1667, 0.8333, 0.3719], ["Si", 0.0, 0.0, 0.3719], ["Si", 0.1667, 0.3333, 0.3719], ["Si", 0.3333, 0.6667, 0.3719], ["Si", 0.3333, 0.1667, 0.3719], ["Si", 0.5, 0.5, 0.3719], ["Si", 0.6667, 0.8333, 0.3719], ["Si", 0.5, 1.0, 0.3719], ["Si", 0.6667, 0.3333, 0.3719], ["Si", 0.8333, 0.6667, 0.3719], ["Si", 0.8333, 0.1667, 0.3719], ["C", 0.1667, 0.6667, 0.3583], ["C", 0.3333, 0.0, 0.3583], ["C", 0.1667, 0.1667, 0.3583], ["C", 0.3333, 0.5, 0.3583], ["C", 0.5, 0.8333, 0.3583], ["C", 0.5, 0.3333, 0.3583], ["C", 0.6667, 0.6667, 0.3583], ["C", 0.8333, 0.0, 0.3583], ["C", 0.6667, 0.1667, 0.3583], ["C", 0.8333, 0.5, 0.3583], ["C", 0.0, 0.8333, 0.3583], ["C", 0.0, 0.3333, 0.3583], ["H", 0.1667, 0.6667, 0.3354], ["H", 0.3333, 0.0, 0.3354], ["H", 0.1667, 0.1667, 0.3354], ["H", 0.3333, 0.5, 0.3354], ["H", 0.5, 0.8333, 0.3354], ["H", 0.5, 0.3333, 0.3354], ["H", 0.6667, 0.6667, 0.3354], ["H", 0.8333, 0.0, 0.3354], ["H", 0.6667, 0.1667, 0.3354], ["H", 0.8333, 0.5, 0.3354], ["H", 0.0, 0.8333, 0.3354], ["H", 0.0, 0.3333, 0.3354], ["Si", 0.0014, 0.5073, 0.0], ["Si", 0.1659, 0.8421, 0.9995], ["Si", 0.0007, 0.008, 0.9979], ["Si", 0.1664, 0.3383, 0.0019], ["Si", 0.3334, 0.6749, 0.998], ["Si", 0.3347, 0.1738, 0.999], ["Si", 0.4978, 0.5034, 0.9992], ["Si", 0.6654, 0.8372, 0.9988], ["Si", 0.4991, 0.0095, 0.9999], ["Si", 0.6716, 0.3408, 0.0001], ["Si", 0.8335, 0.6742, 0.0006], ["Si", 0.8284, 0.1667, 0.9998], ["C", 0.1674, 0.673, 0.0127], ["C", 0.3324, 0.0065, 0.0132], ["C", 0.1676, 0.1713, 0.0134], ["C", 0.3341, 0.5076, 0.013], ["C", 0.4998, 0.8398, 0.0124], ["C", 0.5021, 0.3389, 0.013], ["C", 0.6645, 0.67, 0.0129], ["C", 0.8321, 0.0023, 0.0128], ["C", 0.6663, 0.172, 0.0138], ["C", 0.8361, 0.5076, 0.0135], ["C", 0.9993, 0.8401, 0.0133], ["C", 0.9973, 0.3373, 0.0132], ["Si", 0.167, 0.6677, 0.0536], ["Si", 0.3331, 0.0013, 0.0538], ["Si", 0.1667, 0.1667, 0.0538], ["Si", 0.3339, 0.5019, 0.0538], ["Si", 0.5, 0.8344, 0.0534], ["Si", 0.5002, 0.3341, 0.0537], ["Si", 0.6661, 0.6673, 0.0537], ["Si", 0.8331, 0.0, 0.0535], ["Si", 0.6664, 0.1673, 0.0541], ["Si", 0.834, 0.5014, 0.0541], ["Si", 0.9999, 0.8348, 0.0537], ["Si", 0.9992, 0.3339, 0.054], ["C", 0.1667, 0.5, 0.0674], ["C", 0.3333, 0.8333, 0.0674], ["C", 0.1667, 1.0, 0.0674], ["C", 0.3333, 0.3333, 0.0674], ["C", 0.5, 0.6667, 0.0674], ["C", 0.5, 0.1667, 0.0674], ["C", 0.6667, 0.5, 0.0674], ["C", 0.8333, 0.8333, 0.0674], ["C", 0.6667, 1.0, 0.0674], ["C", 0.8333, 0.3333, 0.0674], ["C", 0.0, 0.6667, 0.0674], ["C", 0.0, 0.1667, 0.0674], ["Si", 0.1667, 0.5, 0.108], ["Si", 0.3333, 0.8333, 0.108], ["Si", 0.1667, 1.0, 0.108], ["Si", 0.3333, 0.3333, 0.108], ["Si", 0.5, 0.6667, 0.108], ["Si", 0.5, 0.1667, 0.108], ["Si", 0.6667, 0.5, 0.108], ["Si", 0.8333, 0.8333, 0.108], ["Si", 0.6667, 1.0, 0.108], ["Si", 0.8333, 0.3333, 0.108], ["Si", 0.0, 0.6667, 0.108], ["Si", 0.0, 0.1667, 0.108], ["C", 0.1667, 0.6667, 0.1216], ["C", 0.3333, 0.0, 0.1216], ["C", 0.1667, 0.1667, 0.1216], ["C", 0.3333, 0.5, 0.1216], ["C", 0.5, 0.8333, 0.1216], ["C", 0.5, 0.3333, 0.1216], ["C", 0.6667, 0.6667, 0.1216], ["C", 0.8333, 0.0, 0.1216], ["C", 0.6667, 0.1667, 0.1216], ["C", 0.8333, 0.5, 0.1216], ["C", 0.0, 0.8333, 0.1216], ["C", 0.0, 0.3333, 0.1216], ["Si", 0.1667, 0.6667, 0.1621], ["Si", 0.3333, 0.0, 0.1621], ["Si", 0.1667, 0.1667, 0.1621], ["Si", 0.3333, 0.5, 0.1621], ["Si", 0.5, 0.8333, 0.1621], ["Si", 0.5, 0.3333, 0.1621], ["Si", 0.6667, 0.6667, 0.1621], ["Si", 0.8333, 0.0, 0.1621], ["Si", 0.6667, 0.1667, 0.1621], ["Si", 0.8333, 0.5, 0.1621], ["Si", 0.0, 0.8333, 0.1621], ["Si", 0.0, 0.3333, 0.1621], ["C", 1.0, 0.5, 0.1755], ["C", 0.1667, 0.8333, 0.1755], ["C", 0.0, 0.0, 0.1755], ["C", 0.1667, 0.3333, 0.1755], ["C", 0.3333, 0.6667, 0.1755], ["C", 0.3333, 0.1667, 0.1755], ["C", 0.5, 0.5, 0.1755], ["C", 0.6667, 0.8333, 0.1755], ["C", 0.5, 1.0, 0.1755], ["C", 0.6667, 0.3333, 0.1755], ["C", 0.8333, 0.6667, 0.1755], ["C", 0.8333, 0.1667, 0.1755], ["Si", 1.0, 0.5, 0.2161], ["Si", 0.1667, 0.8333, 0.2161], ["Si", 0.0, 0.0, 0.2161], ["Si", 0.1667, 0.3333, 0.2161], ["Si", 0.3333, 0.6667, 0.2161], ["Si", 0.3333, 0.1667, 0.2161], ["Si", 0.5, 0.5, 0.2161], ["Si", 0.6667, 0.8333, 0.2161], ["Si", 0.5, 1.0, 0.2161], ["Si", 0.6667, 0.3333, 0.2161], ["Si", 0.8333, 0.6667, 0.2161], ["Si", 0.8333, 0.1667, 0.2161], ["C", 0.1667, 0.6667, 0.2296], ["C", 0.3333, 0.0, 0.2296], ["C", 0.1667, 0.1667, 0.2296], ["C", 0.3333, 0.5, 0.2296], ["C", 0.5, 0.8333, 0.2296], ["C", 0.5, 0.3333, 0.2296], ["C", 0.6667, 0.6667, 0.2296], ["C", 0.8333, 0.0, 0.2296], ["C", 0.6667, 0.1667, 0.2296], ["C", 0.8333, 0.5, 0.2296], ["C", 0.0, 0.8333, 0.2296], ["C", 0.0, 0.3333, 0.2296], ["H", 0.1667, 0.6667, 0.2526], ["H", 0.3333, 0.0, 0.2526], ["H", 0.1667, 0.1667, 0.2526], ["H", 0.3333, 0.5, 0.2526], ["H", 0.5, 0.8333, 0.2526], ["H", 0.5, 0.3333, 0.2526], ["H", 0.6667, 0.6667, 0.2526], ["H", 0.8333, 0.0, 0.2526], ["H", 0.6667, 0.1667, 0.2526], ["H", 0.8333, 0.5, 0.2526], ["H", 0.0, 0.8333, 0.2526], ["H", 0.0, 0.3333, 0.2526], ["O", 0.1679, 0.3286, 0.6233], ["O", 0.3543, 0.536, 0.6777], ["O", 0.264, 0.5584, 0.8451], ["O", 0.4716, 0.46, 0.7934], ["O", 0.2997, 0.1026, 0.8105], ["Mg", 0.0078, 0.1604, 0.6481], ["O", 0.2456, 0.7179, 0.7335], ["O", 0.8427, 0.1808, 0.6227], ["O", 0.6648, 0.6664, 0.6755], ["O", 0.5444, 0.7138, 0.9016], ["O", 0.6651, 0.4631, 0.9147], ["Mg", 0.6564, 0.3409, 0.7001], ["O", 0.1922, 0.8526, 0.6221], ["O", 0.8721, 0.8614, 0.9056], ["Mg", 0.4378, 0.5734, 0.8262], ["O", 0.9919, 0.4158, 0.7999], ["Mg", 0.6861, 0.0218, 0.6446], ["Mg", 0.2987, 0.2818, 0.8781], ["Mg", 0.7011, 0.793, 0.8718], ["O", 0.7642, 0.0091, 0.8652], ["Mg", 0.5078, 0.6619, 0.647], ["O", 0.4979, 0.4983, 0.6241], ["O", 0.1336, 0.8846, 0.8622], ["O", 0.9193, 0.5685, 0.7408], ["O", 0.6588, 0.333, 0.7873], ["O", 0.1661, 0.3403, 0.967], ["Y", 0.315, 0.5839, 0.889], ["O", 0.8282, 0.5159, 0.6793], ["Mg", 0.1246, 0.0109, 0.8353], ["Mg", 0.8869, 0.902, 0.7681], ["O", 0.9007, 0.2542, 0.8997], ["O", 0.2291, 0.3652, 0.9085], ["Y", 0.4971, 0.3067, 0.8209], ["Mg", 0.5233, 0.1874, 0.7567], ["O", 0.831, 0.6764, 0.9648], ["Y", 0.0251, 0.7208, 0.6496], ["Mg", 0.9294, 0.3945, 0.7585], ["O", 0.1138, 0.172, 0.8541], ["O", 0.7257, 0.2254, 0.7382], ["Mg", 0.7324, 0.5062, 0.7641], ["O", 0.9734, 0.3442, 0.6718], ["O", 0.3371, 0.181, 0.6228], ["O", 0.635, 0.4784, 0.727], ["Mg", 0.9848, 0.5072, 0.7023], ["Y", 0.1742, 0.5043, 0.6508], ["O", 0.3394, 0.1821, 0.745], ["O", 0.4661, 0.4304, 0.8555], ["O", 0.9852, 0.8489, 0.6814], ["Y", 0.5145, 0.8765, 0.9352], ["Y", 0.5219, 0.2116, 0.9341], ["Mg", 0.9612, 0.756, 0.8837], ["Mg", 0.3308, 0.3546, 0.7615], ["Mg", 0.3113, 0.3356, 0.9448], ["Mg", 0.6647, 0.4713, 0.8728], ["O", 0.6754, 0.1867, 0.6749], ["Mg", 0.1827, 0.5992, 0.8107], ["O", 0.3467, 0.1912, 0.9637], ["O", 0.0028, 0.5116, 0.9634], ["O", 0.668, 0.3412, 0.6238], ["Mg", 0.8281, 0.3385, 0.6454], ["O", 0.4819, 0.0013, 0.7737], ["O", 0.0041, 0.0102, 0.9633], ["Mg", 0.083, 0.7449, 0.7566], ["O", 0.9953, 0.6807, 0.9186], ["O", 0.9843, 0.9934, 0.6242], ["O", 0.9703, 0.962, 0.8069], ["Mg", 0.6385, 0.9551, 0.8308], ["O", 0.3798, 0.6667, 0.7909], ["O", 0.5188, 0.0071, 0.6232], ["O", 0.4042, 0.5247, 0.7365], ["Mg", 0.6851, 0.0589, 0.7672], ["Mg", 0.9976, 0.849, 0.9432], ["Mg", 0.2457, 0.5332, 0.7195], ["O", 0.7768, 0.1236, 0.8054], ["O", 0.6631, 0.8372, 0.6251], ["Mg", 0.8063, 0.7558, 0.8197], ["O", 0.0393, 0.3879, 0.7264], ["Y", 0.4628, 0.1317, 0.6526], ["O", 0.3299, 0.6893, 0.9626], ["Y", 0.0131, 0.2075, 0.8128], ["O", 0.8265, 0.0193, 0.672], ["Mg", 0.8381, 0.5213, 0.9417], ["O", 0.3485, 0.6663, 0.6231], ["O", 0.3259, 0.0002, 0.6877], ["O", 0.3053, 0.7676, 0.9078], ["O", 0.792, 0.6709, 0.8579], ["O", 0.1357, 0.2272, 0.7765], ["O", 0.4742, 0.9791, 0.8427], ["Y", 0.8516, 0.1797, 0.7032], ["Y", 0.1737, 0.0553, 0.7053], ["Mg", 0.828, 0.8529, 0.6522], ["O", 0.7191, 0.9069, 0.7525], ["Mg", 0.788, 0.3144, 0.8155], ["O", 0.8263, 0.6712, 0.6243], ["Mg", 0.1648, 0.7012, 0.9414], ["O", 0.3622, 0.1645, 0.898], ["O", 0.8232, 0.1635, 0.965], ["Mg", 0.3536, 0.7979, 0.7673], ["Y", 0.3466, 0.9611, 0.8807], ["O", 0.0488, 0.9094, 0.7455], ["O", 0.1598, 0.8468, 0.9647], ["Y", 0.9565, 0.0895, 0.8901], ["O", 0.6538, 0.8247, 0.9633], ["Mg", 0.7147, 0.171, 0.878], ["Mg", 0.1834, 0.0701, 0.7746], ["Y", 0.5589, 0.6736, 0.7688], ["Mg", 0.3283, 0.3236, 0.6495], ["O", 0.1651, 0.2035, 0.6769], ["Mg", 0.4908, 0.4951, 0.7007], ["O", 0.6904, 0.3523, 0.9652], ["O", 0.6865, 0.317, 0.8508], ["Y", 0.6559, 0.655, 0.9345], ["O", 0.6265, 0.7639, 0.8278], ["O", 0.7769, 0.694, 0.7783], ["O", 0.1434, 0.6533, 0.6788], ["O", 0.5021, 0.3436, 0.6742], ["O", 0.5613, 0.0646, 0.9065], ["O", 0.4991, 0.0254, 0.9648], ["Mg", 0.2873, 0.8171, 0.6984], ["Y", 0.8231, 0.6846, 0.7094], ["Mg", 0.6636, 0.5034, 0.6481], ["Mg", 0.3564, 0.9549, 0.8097], ["Y", 0.9921, 0.3219, 0.9416], ["O", 0.9968, 0.5123, 0.6231], ["O", 0.1921, 0.7782, 0.7921], ["O", 0.4883, 0.4991, 0.9635]]}, "structure_after_r2scan": {"lattice_angstrom": [[9.228, 5.328, 0.0], [-9.228, 5.328, 0.0], [0.0, 0.0, 46.61]], "sites_fractional": [["Si", 0.9998, 0.5023, 0.5874], ["Si", 0.1738, 0.8376, 0.5878], ["Si", 0.9974, 0.9962, 0.5892], ["Si", 0.1668, 0.3298, 0.5876], ["Si", 0.3362, 0.6666, 0.5882], ["Si", 0.3328, 0.1667, 0.5876], ["Si", 0.4985, 0.497, 0.5882], ["Si", 0.6656, 0.8323, 0.5886], ["Si", 0.5033, 0.9995, 0.5876], ["Si", 0.6654, 0.3325, 0.5881], ["Si", 0.832, 0.6666, 0.5883], ["Si", 0.8355, 0.1681, 0.5873], ["C", 0.169, 0.6673, 0.5749], ["C", 0.3379, 0.0028, 0.5743], ["C", 0.1643, 0.1631, 0.5747], ["C", 0.3331, 0.498, 0.5747], ["C", 0.5008, 0.8325, 0.5745], ["C", 0.5002, 0.3331, 0.5745], ["C", 0.6656, 0.666, 0.5752], ["C", 0.8323, 0.9988, 0.5749], ["C", 0.6683, 0.1678, 0.5744], ["C", 0.8322, 0.5002, 0.5748], ["C", 0.001, 0.832, 0.5753], ["C", 0.0021, 0.3353, 0.5747], ["Si", 0.1671, 0.6666, 0.5341], ["Si", 0.3343, 0.0006, 0.5339], ["Si", 0.1659, 0.1656, 0.5341], ["Si", 0.3332, 0.4994, 0.5341], ["Si", 0.5002, 0.8331, 0.534], ["Si", 0.5001, 0.3333, 0.534], ["Si", 0.6664, 0.6666, 0.5342], ["Si", 0.8329, 0.9994, 0.5342], ["Si", 0.6667, 0.1669, 0.5339], ["Si", 0.8329, 0.5001, 0.534], ["Si", 0.0, 0.833, 0.5344], ["Si", 0.0005, 0.3338, 0.534], ["C", 0.1667, 0.5, 0.5205], ["C", 0.3333, 0.8333, 0.5205], ["C", 0.1667, 1.0, 0.5205], ["C", 0.3333, 0.3333, 0.5205], ["C", 0.5, 0.6667, 0.5205], ["C", 0.5, 0.1667, 0.5205], ["C", 0.6667, 0.5, 0.5205], ["C", 0.8333, 0.8333, 0.5205], ["C", 0.6667, 1.0, 0.5205], ["C", 0.8333, 0.3333, 0.5205], ["C", 0.0, 0.6667, 0.5205], ["C", 0.0, 0.1667, 0.5205], ["Si", 0.1667, 0.5, 0.4799], ["Si", 0.3333, 0.8333, 0.4799], ["Si", 0.1667, 1.0, 0.4799], ["Si", 0.3333, 0.3333, 0.4799], ["Si", 0.5, 0.6667, 0.4799], ["Si", 0.5, 0.1667, 0.4799], ["Si", 0.6667, 0.5, 0.4799], ["Si", 0.8333, 0.8333, 0.4799], ["Si", 0.6667, 1.0, 0.4799], ["Si", 0.8333, 0.3333, 0.4799], ["Si", 0.0, 0.6667, 0.4799], ["Si", 0.0, 0.1667, 0.4799], ["C", 0.1667, 0.6667, 0.4664], ["C", 0.3333, 0.0, 0.4664], ["C", 0.1667, 0.1667, 0.4664], ["C", 0.3333, 0.5, 0.4664], ["C", 0.5, 0.8333, 0.4664], ["C", 0.5, 0.3333, 0.4664], ["C", 0.6667, 0.6667, 0.4664], ["C", 0.8333, 0.0, 0.4664], ["C", 0.6667, 0.1667, 0.4664], ["C", 0.8333, 0.5, 0.4664], ["C", 0.0, 0.8333, 0.4664], ["C", 0.0, 0.3333, 0.4664], ["Si", 0.1667, 0.6667, 0.4259], ["Si", 0.3333, 0.0, 0.4259], ["Si", 0.1667, 0.1667, 0.4259], ["Si", 0.3333, 0.5, 0.4259], ["Si", 0.5, 0.8333, 0.4259], ["Si", 0.5, 0.3333, 0.4259], ["Si", 0.6667, 0.6667, 0.4259], ["Si", 0.8333, 0.0, 0.4259], ["Si", 0.6667, 0.1667, 0.4259], ["Si", 0.8333, 0.5, 0.4259], ["Si", 0.0, 0.8333, 0.4259], ["Si", 0.0, 0.3333, 0.4259], ["C", 1.0, 0.5, 0.4125], ["C", 0.1667, 0.8333, 0.4125], ["C", 0.0, 0.0, 0.4125], ["C", 0.1667, 0.3333, 0.4125], ["C", 0.3333, 0.6667, 0.4125], ["C", 0.3333, 0.1667, 0.4125], ["C", 0.5, 0.5, 0.4125], ["C", 0.6667, 0.8333, 0.4125], ["C", 0.5, 1.0, 0.4125], ["C", 0.6667, 0.3333, 0.4125], ["C", 0.8333, 0.6667, 0.4125], ["C", 0.8333, 0.1667, 0.4125], ["Si", 1.0, 0.5, 0.3719], ["Si", 0.1667, 0.8333, 0.3719], ["Si", 0.0, 0.0, 0.3719], ["Si", 0.1667, 0.3333, 0.3719], ["Si", 0.3333, 0.6667, 0.3719], ["Si", 0.3333, 0.1667, 0.3719], ["Si", 0.5, 0.5, 0.3719], ["Si", 0.6667, 0.8333, 0.3719], ["Si", 0.5, 1.0, 0.3719], ["Si", 0.6667, 0.3333, 0.3719], ["Si", 0.8333, 0.6667, 0.3719], ["Si", 0.8333, 0.1667, 0.3719], ["C", 0.1667, 0.6667, 0.3583], ["C", 0.3333, 0.0, 0.3583], ["C", 0.1667, 0.1667, 0.3583], ["C", 0.3333, 0.5, 0.3583], ["C", 0.5, 0.8333, 0.3583], ["C", 0.5, 0.3333, 0.3583], ["C", 0.6667, 0.6667, 0.3583], ["C", 0.8333, 0.0, 0.3583], ["C", 0.6667, 0.1667, 0.3583], ["C", 0.8333, 0.5, 0.3583], ["C", 0.0, 0.8333, 0.3583], ["C", 0.0, 0.3333, 0.3583], ["H", 0.1667, 0.6667, 0.3354], ["H", 0.3333, 0.0, 0.3354], ["H", 0.1667, 0.1667, 0.3354], ["H", 0.3333, 0.5, 0.3354], ["H", 0.5, 0.8333, 0.3354], ["H", 0.5, 0.3333, 0.3354], ["H", 0.6667, 0.6667, 0.3354], ["H", 0.8333, 0.0, 0.3354], ["H", 0.6667, 0.1667, 0.3354], ["H", 0.8333, 0.5, 0.3354], ["H", 0.0, 0.8333, 0.3354], ["H", 0.0, 0.3333, 0.3354], ["Si", 0.0003, 0.5003, 0.0004], ["Si", 0.1653, 0.8361, 0.9997], ["Si", 0.0001, 0.0024, 0.9977], ["Si", 0.1661, 0.3332, 0.0019], ["Si", 0.3321, 0.6689, 0.9989], ["Si", 0.3343, 0.1683, 0.9993], ["Si", 0.4969, 0.498, 0.9997], ["Si", 0.6655, 0.8316, 0.999], ["Si", 0.4982, 0.0031, 0.0002], ["Si", 0.6696, 0.3345, 0.0006], ["Si", 0.833, 0.668, 0.0009], ["Si", 0.8271, 0.1613, 0.0003], ["C", 0.1661, 0.6678, 0.013], ["C", 0.3317, 0.0012, 0.0133], ["C", 0.1669, 0.1664, 0.0133], ["C", 0.3332, 0.5026, 0.0133], ["C", 0.4999, 0.8348, 0.0125], ["C", 0.501, 0.3341, 0.0133], ["C", 0.6644, 0.6652, 0.013], ["C", 0.832, 0.9977, 0.0128], ["C", 0.665, 0.1667, 0.0141], ["C", 0.8351, 0.502, 0.0136], ["C", 0.9989, 0.8354, 0.0132], ["C", 0.9969, 0.3319, 0.0134], ["Si", 0.1665, 0.6668, 0.0537], ["Si", 0.3329, 0.0003, 0.0538], ["Si", 0.1666, 0.1657, 0.0537], ["Si", 0.3337, 0.5009, 0.0539], ["Si", 0.5001, 0.8336, 0.0535], ["Si", 0.5, 0.3333, 0.0538], ["Si", 0.666, 0.6663, 0.0538], ["Si", 0.833, 0.9991, 0.0535], ["Si", 0.6661, 0.1663, 0.0541], ["Si", 0.8339, 0.5004, 0.0541], ["Si", 0.9998, 0.834, 0.0537], ["Si", 0.9991, 0.3329, 0.054], ["C", 0.1667, 0.5, 0.0674], ["C", 0.3333, 0.8333, 0.0674], ["C", 0.1667, 1.0, 0.0674], ["C", 0.3333, 0.3333, 0.0674], ["C", 0.5, 0.6667, 0.0674], ["C", 0.5, 0.1667, 0.0674], ["C", 0.6667, 0.5, 0.0674], ["C", 0.8333, 0.8333, 0.0674], ["C", 0.6667, 1.0, 0.0674], ["C", 0.8333, 0.3333, 0.0674], ["C", 0.0, 0.6667, 0.0674], ["C", 0.0, 0.1667, 0.0674], ["Si", 0.1667, 0.5, 0.108], ["Si", 0.3333, 0.8333, 0.108], ["Si", 0.1667, 1.0, 0.108], ["Si", 0.3333, 0.3333, 0.108], ["Si", 0.5, 0.6667, 0.108], ["Si", 0.5, 0.1667, 0.108], ["Si", 0.6667, 0.5, 0.108], ["Si", 0.8333, 0.8333, 0.108], ["Si", 0.6667, 1.0, 0.108], ["Si", 0.8333, 0.3333, 0.108], ["Si", 0.0, 0.6667, 0.108], ["Si", 0.0, 0.1667, 0.108], ["C", 0.1667, 0.6667, 0.1216], ["C", 0.3333, 0.0, 0.1216], ["C", 0.1667, 0.1667, 0.1216], ["C", 0.3333, 0.5, 0.1216], ["C", 0.5, 0.8333, 0.1216], ["C", 0.5, 0.3333, 0.1216], ["C", 0.6667, 0.6667, 0.1216], ["C", 0.8333, 0.0, 0.1216], ["C", 0.6667, 0.1667, 0.1216], ["C", 0.8333, 0.5, 0.1216], ["C", 0.0, 0.8333, 0.1216], ["C", 0.0, 0.3333, 0.1216], ["Si", 0.1667, 0.6667, 0.1621], ["Si", 0.3333, 0.0, 0.1621], ["Si", 0.1667, 0.1667, 0.1621], ["Si", 0.3333, 0.5, 0.1621], ["Si", 0.5, 0.8333, 0.1621], ["Si", 0.5, 0.3333, 0.1621], ["Si", 0.6667, 0.6667, 0.1621], ["Si", 0.8333, 0.0, 0.1621], ["Si", 0.6667, 0.1667, 0.1621], ["Si", 0.8333, 0.5, 0.1621], ["Si", 0.0, 0.8333, 0.1621], ["Si", 0.0, 0.3333, 0.1621], ["C", 1.0, 0.5, 0.1755], ["C", 0.1667, 0.8333, 0.1755], ["C", 0.0, 0.0, 0.1755], ["C", 0.1667, 0.3333, 0.1755], ["C", 0.3333, 0.6667, 0.1755], ["C", 0.3333, 0.1667, 0.1755], ["C", 0.5, 0.5, 0.1755], ["C", 0.6667, 0.8333, 0.1755], ["C", 0.5, 1.0, 0.1755], ["C", 0.6667, 0.3333, 0.1755], ["C", 0.8333, 0.6667, 0.1755], ["C", 0.8333, 0.1667, 0.1755], ["Si", 1.0, 0.5, 0.2161], ["Si", 0.1667, 0.8333, 0.2161], ["Si", 0.0, 0.0, 0.2161], ["Si", 0.1667, 0.3333, 0.2161], ["Si", 0.3333, 0.6667, 0.2161], ["Si", 0.3333, 0.1667, 0.2161], ["Si", 0.5, 0.5, 0.2161], ["Si", 0.6667, 0.8333, 0.2161], ["Si", 0.5, 1.0, 0.2161], ["Si", 0.6667, 0.3333, 0.2161], ["Si", 0.8333, 0.6667, 0.2161], ["Si", 0.8333, 0.1667, 0.2161], ["C", 0.1667, 0.6667, 0.2296], ["C", 0.3333, 0.0, 0.2296], ["C", 0.1667, 0.1667, 0.2296], ["C", 0.3333, 0.5, 0.2296], ["C", 0.5, 0.8333, 0.2296], ["C", 0.5, 0.3333, 0.2296], ["C", 0.6667, 0.6667, 0.2296], ["C", 0.8333, 0.0, 0.2296], ["C", 0.6667, 0.1667, 0.2296], ["C", 0.8333, 0.5, 0.2296], ["C", 0.0, 0.8333, 0.2296], ["C", 0.0, 0.3333, 0.2296], ["H", 0.1667, 0.6667, 0.2526], ["H", 0.3333, 0.0, 0.2526], ["H", 0.1667, 0.1667, 0.2526], ["H", 0.3333, 0.5, 0.2526], ["H", 0.5, 0.8333, 0.2526], ["H", 0.5, 0.3333, 0.2526], ["H", 0.6667, 0.6667, 0.2526], ["H", 0.8333, 0.0, 0.2526], ["H", 0.6667, 0.1667, 0.2526], ["H", 0.8333, 0.5, 0.2526], ["H", 0.0, 0.8333, 0.2526], ["H", 0.0, 0.3333, 0.2526], ["O", 0.1655, 0.3214, 0.6234], ["O", 0.3493, 0.5235, 0.6773], ["O", 0.2592, 0.5232, 0.8454], ["O", 0.4604, 0.4166, 0.7933], ["O", 0.2934, 0.0632, 0.8105], ["Mg", 0.0059, 0.1517, 0.6482], ["O", 0.2411, 0.6877, 0.7332], ["O", 0.8405, 0.1745, 0.6226], ["O", 0.6603, 0.6541, 0.6755], ["O", 0.541, 0.6922, 0.9019], ["O", 0.661, 0.4442, 0.9151], ["Mg", 0.6481, 0.3335, 0.6983], ["O", 0.191, 0.8475, 0.6224], ["O", 0.8706, 0.8402, 0.9059], ["Mg", 0.4334, 0.5379, 0.8266], ["O", 0.9852, 0.3744, 0.7998], ["Mg", 0.6853, 0.0131, 0.6435], ["Mg", 0.2967, 0.2591, 0.8781], ["Mg", 0.6996, 0.7677, 0.8727], ["O", 0.7657, 0.9851, 0.8653], ["Mg", 0.5049, 0.6534, 0.6468], ["O", 0.4962, 0.4924, 0.624], ["O", 0.1315, 0.8528, 0.8626], ["O", 0.9105, 0.5322, 0.7411], ["O", 0.6534, 0.2971, 0.7871], ["O", 0.1667, 0.334, 0.967], ["Y", 0.3128, 0.5647, 0.8891], ["O", 0.8236, 0.5029, 0.679], ["Mg", 0.1199, 0.9774, 0.836], ["Mg", 0.8805, 0.8597, 0.7697], ["O", 0.8986, 0.2301, 0.9], ["O", 0.2304, 0.3469, 0.9083], ["Y", 0.4918, 0.269, 0.8213], ["Mg", 0.5209, 0.1441, 0.7579], ["O", 0.8309, 0.6657, 0.9651], ["Y", 0.0235, 0.7128, 0.6495], ["Mg", 0.9192, 0.3544, 0.7587], ["O", 0.1105, 0.1417, 0.8541], ["O", 0.7227, 0.1799, 0.7408], ["Mg", 0.7272, 0.4716, 0.7639], ["O", 0.9706, 0.33, 0.6713], ["O", 0.3354, 0.1743, 0.6226], ["O", 0.6323, 0.4693, 0.7272], ["Mg", 0.9781, 0.4862, 0.7022], ["Y", 0.1707, 0.4975, 0.65], ["O", 0.3385, 0.1442, 0.7455], ["O", 0.4648, 0.3976, 0.8548], ["O", 0.9789, 0.837, 0.6814], ["Y", 0.5094, 0.8578, 0.9366], ["Y", 0.519, 0.194, 0.9349], ["Mg", 0.9586, 0.7299, 0.8844], ["Mg", 0.3204, 0.3131, 0.7612], ["Mg", 0.3121, 0.3266, 0.9454], ["Mg", 0.6607, 0.4417, 0.8731], ["O", 0.6694, 0.1778, 0.6755], ["Mg", 0.1756, 0.5568, 0.8107], ["O", 0.3467, 0.1821, 0.964], ["O", 0.0007, 0.4978, 0.9639], ["O", 0.6651, 0.3336, 0.6238], ["Mg", 0.8244, 0.3301, 0.6455], ["O", 0.476, 0.9576, 0.7749], ["O", 0.003, 0.0012, 0.9629], ["Mg", 0.0764, 0.706, 0.7566], ["O", 0.993, 0.661, 0.9195], ["O", 0.9824, 0.9876, 0.624], ["O", 0.9621, 0.9237, 0.8082], ["Mg", 0.6325, 0.9212, 0.8319], ["O", 0.3734, 0.6229, 0.7906], ["O", 0.5187, 0.002, 0.6229], ["O", 0.3865, 0.4821, 0.7361], ["Mg", 0.679, 0.0106, 0.7677], ["Mg", 0.9967, 0.8359, 0.9437], ["Mg", 0.2353, 0.5003, 0.719], ["O", 0.7699, 0.0826, 0.8055], ["O", 0.6605, 0.8288, 0.6247], ["Mg", 0.7967, 0.7199, 0.8213], ["O", 0.0303, 0.3601, 0.7258], ["Y", 0.4541, 0.1169, 0.6521], ["O", 0.3281, 0.6794, 0.9636], ["Y", 0.0054, 0.1664, 0.8127], ["O", 0.8202, 0.0048, 0.6714], ["Mg", 0.8355, 0.5063, 0.9427], ["O", 0.346, 0.6611, 0.6233], ["O", 0.3203, 0.9773, 0.6872], ["O", 0.3014, 0.7454, 0.9085], ["O", 0.7892, 0.6416, 0.8592], ["O", 0.1233, 0.1808, 0.7754], ["O", 0.4673, 0.9442, 0.8433], ["Y", 0.8444, 0.1617, 0.7026], ["Y", 0.1699, 0.0341, 0.7051], ["Mg", 0.8254, 0.8418, 0.6514], ["O", 0.7113, 0.8567, 0.7526], ["Mg", 0.7804, 0.2737, 0.8152], ["O", 0.8249, 0.6654, 0.6244], ["Mg", 0.1618, 0.6856, 0.9424], ["O", 0.3564, 0.139, 0.8981], ["O", 0.82, 0.1557, 0.9654], ["Mg", 0.3464, 0.7557, 0.7679], ["Y", 0.3448, 0.938, 0.8816], ["O", 0.04, 0.8701, 0.7452], ["O", 0.1587, 0.8358, 0.9648], ["Y", 0.9571, 0.0679, 0.891], ["O", 0.6547, 0.8145, 0.9635], ["Mg", 0.7125, 0.143, 0.8788], ["Mg", 0.1801, 0.0304, 0.7744], ["Y", 0.55, 0.6252, 0.768], ["Mg", 0.3233, 0.3138, 0.6493], ["O", 0.1633, 0.1858, 0.6771], ["Mg", 0.4858, 0.4809, 0.7], ["O", 0.6851, 0.3414, 0.9657], ["O", 0.6832, 0.2845, 0.8508], ["Y", 0.6562, 0.6406, 0.9352], ["O", 0.619, 0.7297, 0.8301], ["O", 0.7686, 0.6526, 0.7809], ["O", 0.1341, 0.6384, 0.6791], ["O", 0.4963, 0.332, 0.6736], ["O", 0.5584, 0.0436, 0.9071], ["O", 0.4971, 0.0125, 0.965], ["Mg", 0.2852, 0.7952, 0.6989], ["Y", 0.8195, 0.6731, 0.7094], ["Mg", 0.6603, 0.4949, 0.6474], ["Mg", 0.346, 0.9119, 0.8107], ["Y", 0.9898, 0.3069, 0.9419], ["O", 0.9942, 0.5065, 0.6232], ["O", 0.1839, 0.7351, 0.7923], ["O", 0.4873, 0.4912, 0.964]]}, "definitions": "The barrier for holes is the channel's valence edge less the insulator's, and that for electrons is the insulator's conduction edge less the channel's. By our own rule, the glass's valence edge passes over one filled level for every 20 anions, which in oxides usually puts it 0.2 to 0.7 eV under the highest, and with nitrogen can put it further. Its conduction edge passes over up to as many empty levels that are spread over fewer than ten atoms.", "run_times": ["r²SCAN and HSE06 on the channel's crystal (8 atoms): 8 s on 16 vCPUs (Intel Xeon).", "melt, quench and vibrations of the glass with PET-MAD, 6 runs (116 atoms): 1,567 to 2,259 s each on 4 vCPUs (AMD EPYC).", "r²SCAN relaxation of the glass in the DFT code, 6 runs (116 atoms): 139 to 597 s each on 16 vCPUs (AMD EPYC, Intel Xeon).", "levels of the glass in the DFT code, once with HSE06 and twice with dielectric-dependent PBE0, 6 runs (116 atoms): 293 to 658 s each on 16 vCPUs (AMD EPYC, Intel Xeon).", "melt and quench of the insulator on the channel with PET-MAD, 10 runs (294 atoms): 910 to 2,011 s each on 16 vCPUs (AMD EPYC, Intel Xeon).", "r²SCAN relaxation of the stack in the DFT code, 10 runs (390 atoms): 191 to 438 s each on 16 vCPUs (AMD EPYC, Intel Xeon)."]}